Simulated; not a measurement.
{"formula": "C34H26", "space_group": "P-1", "property": "band gap", "method": {"name": "HSE06, without phonons or spin–orbit coupling, but for the values that name the coupling", "program": "dft", "known_error": ""}, "notes": ["Coordinates of k are in the reciprocal axes of the conventional cell."], "structure": {"cell": {"a": 6.653, "b": 7.707, "c": 11.236, "alpha": 80.5, "beta": 83.38, "gamma": 82.79}, "sites": [["C", "2i", 0.011, 0.0366, 0.3724], ["C", "2i", 0.0253, 0.0895, 0.2396], ["C", "2i", 0.0574, 0.2182, -0.0091], ["C", "2i", 0.1303, 0.7676, 0.941], ["C", "2i", 0.1424, 0.0638, 0.5629], ["C", "2i", 0.149, 0.0957, 0.4363], ["C", "2i", 0.1466, 0.8311, 0.8177], ["C", "2i", 0.1347, 0.5531, 0.3446], ["C", "2i", 0.2135, 0.0747, 0.1699], ["C", "2i", 0.2293, 0.1392, 0.0465], ["C", "2i", 0.2132, 0.4967, 0.2355], ["C", "2i", 0.2538, 0.6361, 0.4067], ["C", "2i", 0.2717, 0.1489, 0.6259], ["C", "2i", 0.414, 0.5199, 0.1912], ["C", "2i", 0.4336, 0.2336, 0.5758], ["C", "2i", 0.4526, 0.6683, 0.3602], ["C", "2i", 0.4673, 0.3958, 0.7475], ["H", "2i", -0.02, 0.5329, 0.3814], ["H", "2i", 0.0666, 0.2662, 0.8944], ["H", "2i", 0.121, 0.432, 0.1865], ["H", "2i", 0.1919, 0.6819, 0.4911], ["H", "2i", 0.2267, 0.1475, 0.722], ["H", "2i", 0.2589, 0.1787, 0.3854], ["H", "2i", 0.2641, 0.7073, 0.9851], ["H", "2i", 0.2926, 0.8155, 0.7643], ["H", "2i", 0.3102, 0.3823, 0.7821], ["H", "2i", 0.3472, 0.0121, 0.2135], ["H", "2i", 0.376, 0.1273, -0.0068], ["H", "2i", 0.4907, 0.2275, 0.4817], ["H", "2i", 0.4789, 0.4698, 0.1088]], "relaxed_in": "r²SCAN+rVV10", "starting_structure": "a measured one from the Crystallography Open Database"}, "values": {"band_gap_eV": 2.41, "gap_type": "indirect", "valence_top_at": "Γ", "conduction_bottom_at": "zone-boundary point k = (0.5, 0.5, 0.5)", "least_direct_gap_eV": 2.57, "least_direct_gap_at": "Γ", "band_gap_with_spin_orbit_eV": 2.41}, "ground_state": {"method": "r²SCAN+rVV10", "program": "dft", "energy_above_hull_meV_per_atom": 163, "band_gap_eV": 1.86, "magnetic_order": "none"}, "notes_on_the_results": {"notes": ["Spin–orbit coupling doesn't change the gap in r²SCAN on this structure, and so is taken not to change HSE06's.", "The remaining notes are on the crystal's structure and ground state.", "Its volume ends 8% smaller than in the measured structure from which it began. The calculation leaves out thermal and zero-point expansion."]}, "run_times": {"this_property": ["HSE06 single point with band energies (60 atoms, 18 k-points, bands at 6 k-points): 32 s on 32 vCPUs (Intel Xeon).", "r²SCAN single point, 2 runs (60 atoms): 8 s (18 k-points) and 27 s (80 k-points) on 16 vCPUs (Intel Xeon).", "r²SCAN single point with band energies, 3 runs (60 atoms, 18 k-points): from 10 s (bands at 15 k-points) to 31 s (bands at 104 k-points) on 16 vCPUs (Intel Xeon), summing to 59 s.", "r²SCAN+SOC single point with band energies (60 atoms, 18 k-points, with a search for the band edges over many further k-points): 31 s on 16 vCPUs (Intel Xeon).", "Together these used 50 vCPU-minutes.", "Of these, the runs added for a study of the band edges with spin–orbit coupling (methods run: r²SCAN, r²SCAN+SOC) used 33 vCPU-minutes.", "A calculation may also rest on runs that weren't added for it."]}}